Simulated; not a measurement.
{"formula": "Rb3NpPu3S8", "space_group": "R-3m", "property": "magnetic ground state among collinear orders", "method": {"name": "r²SCAN+rVV10", "program": "dft", "known_error": "On compounds of Ce, Yb and the actinides in our tests, it told rightly whether a magnet has a net moment or is an antiferromagnet in 29 of 41, and gave moments to 30 of 43 that have no magnetic order."}, "notes": ["The moments are spins alone, and a site's is that within a sphere whose radius is about 0.4 of its atom's shortest bond.", "A label such as S1 counts that element's sites, in the structure's order.", "The values with spin–orbit coupling rest on a further run, with no atom moved and the spins started along c. All the others leave it out. A small change in an actinide's spin doesn't show that the coupling matters little.", "A partly filled 5f shell has several states in r²SCAN, and a calculation can end in one that is up to 0.1 eV per atom above the lowest, with another gap and another ranking of the magnetic orders.", "The moments on neptunium and plutonium are the spins alone, without the orbital moment, which opposes the spin and is usually as large or larger. The real moments on neptunium and plutonium, and their order, may be quite different, or they may vanish. With five 5f electrons plutonium's real moment is about 1 μB at most, and with six it is zero, so a larger spin here doesn't mean a larger real moment.", "r²SCAN puts the filled 5f levels of neptunium and plutonium too high and the empty ones too low, so the real gap may be much wider than r²SCAN's.", "The ground state's two gaps alone don't show whether spin–orbit coupling has inverted the bands.", "With spin–orbit coupling a gap in r²SCAN+rVV10 is usually too narrow, unless the bands are inverted, so it needn't be nearer the real one than the gap without."], "caution": "Some of these results are doubtful; see the notes after them.", "structure": {"cell": {"a": 8.229, "c": 22.963}, "sites": [["Rb", "9d", 0.5, 0, 0.5], ["Np", "3a", 0, 0, 0], ["Pu", "9e", 0.5, 0, 0], ["S", "6c", 0, 0, 0.269], ["S", "18h", 0.1617, 0.8383, 0.0627]], "relaxed_in": "r²SCAN+rVV10", "starting_structure": "a calculated one from the Alexandria database"}, "values": {"magnetic_order": "ferromagnetic", "kind_of_order_is_decided_in_this_method": false, "net_moment_μB_per_formula_unit": 18.0, "magnetisation_T": 0.47, "site_moments_μB": {"Np": 3.04, "Pu": 4.72, "S1": -0.07, "S2": -0.08}, "with_spin_orbit": {"sizes_of_spin_moments_μB": {"Np": 2.88, "Pu": 4.54}, "net_spin_moment_μB_per_formula_unit": 17.42}, "without_it_on_the_same_k_points": {"sizes_of_spin_moments_μB": {"Np": 3.04, "Pu": 4.72}, "net_spin_moment_μB_per_formula_unit": 18.0}, "list_of_orders": [{"order": "parallel spins", "energy_meV_per_magnetic_atom": 0}, {"order": "spins opposed in none of the Np–Pu pairs at 4.11 Å and half at 8.01 Å", "energy_meV_per_magnetic_atom": 0.0}, {"order": "spins opposed in none of the Np–Pu pairs at 4.11 Å and all at 8.01 Å", "energy_meV_per_magnetic_atom": 0.0}, {"order": "spins opposed in all of the Np–Pu pairs at 4.11 Å and none at 8.01 Å", "energy_meV_per_magnetic_atom": 22}, {"order": "Np opposed to Pu (spins opposed in all of the Np–Pu pairs at 4.11 Å and all at 8.01 Å)", "energy_meV_per_magnetic_atom": 22}]}, "ground_state": {"method": "r²SCAN+rVV10", "program": "dft", "energy_above_hull_meV_per_atom": 0}, "notes_on_the_results": {"notes": ["By their coarse meshes of k-points, the list's energies can be several meV off.", "The magnetic order is undecided, since the lowest states are too close to rank with confidence. One of them has opposed spins and no net moment, and the values are for another.", "This is the lowest state found from ten collinear starts. The list's distances and energies, per Np or Pu atom, are from rougher runs with fewer k-points, on the structure relaxed from parallel spins. With the full k-points, and relaxed only where that promised a gain, the best other state lies within 0.1 meV per Np or Pu atom of it. The best other state turns over less often than the simplest orders do, as with two layers up and two down, or unevenly, as with one spin in four. Against parallel spins, the lowest of the simplest lies at +20 meV per Np or Pu atom with the full k-points. The list leaves out further states, from +29 up.", "A run with spin–orbit coupling can settle in several states, so it was started both afresh and from the saved density of a run without the coupling. The start from the density gives the values with the coupling, since it ended 45 meV per Np or Pu atom below the fresh start, which had no gap, or one under 0.05 eV. These starts can't rule out a still lower state. Each run that read the density was on the DFT code, and its time includes a repeat of the run that saved it."]}}